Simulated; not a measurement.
{"material": "amorphous SiO₂/largely crystalline HfO₂ with an oxide layer of 50% Nb and 50% Ti", "family": "dipole layers between amorphous silica and largely crystalline hafnia", "design": {"dopant": "Nb", "codopant": "Ti", "share": 50}, "added_cations_1e14_per_cm2": {"Nb": 3.63, "Ti": 3.63}, "method": "Learned potentials made this structure. NEP89 quenched the two films, and PET-MAD relaxed them, and then, with every mass set to 25 u, melted the middle of the stack at 5000 K, held it at 3200 K for 4.5 ps, cooled it to 1400 K in 9 ps and then to 100 K, and relaxed it. r²SCAN at 500 eV (PAW, Γ point, dipole correction) then relaxed it for up to 12 steps, towards 0.12 eV/Å. Atoms tagged 0 stayed where the potentials put them, and those tagged 2 moved as one body. The undoped stacks' and crystalline oxides' values were calculated beforehand in the DFT code, with the same PAW files. A threshold shift is the vacuum step of a blank, which is the same stack with a layer of HfO₂, less this stack's.", "check_against_measurements": "This method missed its check: for six elements, differences between mean shifts were 0.32 V off, where 0.25 was allowed and predicting no change gives 0.44. That supports a large change's direction, and not its size. The other quantities are unchecked. No measured shift was compared for Nb. Measured with Ti alone, in other stacks: about +0.25 V for 1 nm of its oxide (Maeng et al., Applied Physics Letters 96, 082905, 2010).", "limits": "There is no silicon channel, gate metal or fixed charge, and the layer was put at the interface by hand. The potentials have no explicit long-range electrostatics. PET-MAD's energies favour large dipoles more than r²SCAN's do, so it probably exaggerates differences between layers. The slab's free faces can set its gap. The melt's height is fixed by an assumed volume for each oxide, which the added thickness mostly repeats.", "note": "This is one small glass. Its step scatters from glass to glass by 0.6 to 1.2 V, depending on the layer, so only the mean of many is a prediction. A state's shares are as the DFT code divides it among the atoms, and another division would give other shares.", "zero_of_the_shifts": "The blank only adds HfO₂ to HfO₂, which should shift nothing, yet its vacuum step lies 0.26 ± 0.05 V from that of the stack with no layer, for an unknown cause. So the zero of these shifts is unsure by about that much, and those from the blank were mostly more negative than the measured ones. This layer's mean shift is negative from the blank and positive from the stack with no layer, so the calculation doesn't show which way it moves a threshold.", "threshold_shift_of_all_cells_V": {"mean": -0.101, "standard_error": 0.06, "cells": 127, "mean_from_the_stack_with_no_layer": 0.162}, "r2SCAN": {"vacuum_step_hafnia_less_silica_eV": -1.013, "slab_gap_eV": 2.906, "highest_filled_state_shares": {"O": 0.94, "Si": 0.0, "Hf": 0.05, "Ti": 0.0, "Nb": 0.0}, "lowest_empty_state_shares": {"O": 0.24, "Si": 0.0, "Hf": 0.03, "Ti": 0.51, "Nb": 0.22}, "threshold_shift_V": 0.006, "largest_force_left_eV_per_angstrom": 0.098, "dopants": {"Nb": {"effective_coordination_number": 4.77, "oxygen_bond_angstrom": 1.937, "share_of_its_oxygens_on_Si": 0.11, "share_of_its_oxygens_on_Hf": 0.67}, "Ti": {"effective_coordination_number": 4.11, "oxygen_bond_angstrom": 1.856, "share_of_its_oxygens_on_Si": 0.33, "share_of_its_oxygens_on_Hf": 0.56}}, "Si_O_Si_bridges": 43, "oxygens_on_one_Si": 10, "O_O_bonds": 0}, "structure_from_the_learned_potentials": {"cell_angstrom": [10.5, 10.5, 29.0], "elements": "O Si O Si O O O O O O Si O Si O O O O Si O Si O O O Si O O Si O O O O Si Si Si O O Si O Si O O O O O O O Si Si Si O Si O Si Si O Si O O O O Si O Si Si O O O O O O Si O O Hf O O Hf Hf Hf Hf O Hf O O Hf O Hf Hf Hf Hf O Hf O O O Hf O O Hf Hf O O O O O O O O O O O Hf Hf O O O O O Hf O Hf Hf O Hf Hf O O O Hf O O O O O O O Hf O O O O O O O O Ti O O O O O Nb O O O O Ti O O Ti Nb O O O Nb Ti O Nb O O", "tags": "01110011101001001010010001100110000011100011000111010000011110111111101121121222211212222111122112211222212212121121222121121112222112111112121111111111111111111111111111", "positions_angstrom": [[3.092, 1.121, 7.44], [0.755, 7.3, 11.705], [5.429, 5.84, 9.578], [5.617, 9.184, 10.66], [2.183, 6.984, 5.648], [3.866, 6.94, 7.689], [6.359, 10.267, 11.613], [0.155, 6.637, 10.368], [4.732, 9.137, 13.977], [9.058, 6.115, 8.358], [2.528, 9.862, 10.84], [5.565, 9.463, 7.281], [1.804, 0.98, 8.405], [0.505, 4.492, 8.756], [3.583, 2.873, 5.626], [0.832, 9.074, 6.287], [1.689, 2.276, 9.344], [8.568, 6.41, 6.847], [1.831, 10.231, 9.424], [7.041, 9.083, 7.843], [3.903, 4.361, 7.923], [10.107, 5.17, 15.408], [1.005, 6.893, 7.96], [4.42, 4.039, 6.408], [9.868, 6.897, 5.958], [5.328, 7.821, 11.535], [8.141, 2.915, 9.524], [9.535, 0.22, 5.279], [8.294, 2.97, 7.908], [1.824, 2.493, 13.733], [4.082, 9.638, 10.376], [8.001, 0.454, 5.812], [0.483, 0.132, 6.014], [3.167, 1.306, 5.835], [6.786, 10.088, 5.074], [8.024, 4.979, 6.225], [2.408, 5.009, 11.442], [9.565, 2.742, 14.445], [8.418, 6.786, 12.58], [7.524, 7.674, 7.089], [7.779, 2.079, 5.633], [0.487, 0.898, 7.46], [6.674, 8.925, 9.43], [0.169, 0.598, 13.285], [7.997, 10.326, 7.341], [5.934, 3.531, 6.615], [3.774, 6.914, 6.045], [0.609, 3.33, 9.866], [6.912, 1.287, 11.588], [1.661, 8.608, 11.429], [7.532, 3.424, 6.557], [1.176, 3.982, 11.22], [3.947, 5.738, 8.796], [5.308, 9.598, 5.684], [4.627, 8.132, 5.333], [0.841, 7.464, 6.436], [4.285, 0.281, 5.267], [9.636, 2.738, 10.128], [8.244, 1.478, 12.489], [1.788, 6.214, 12.362], [1.776, 0.896, 13.434], [4.343, 5.45, 5.581], [0.063, 6.026, 8.904], [6.58, 5.493, 10.704], [7.379, 4.207, 10.118], [2.456, 0.506, 11.99], [3.577, 4.217, 12.174], [2.866, 5.674, 10.002], [7.781, 6.573, 11.086], [1.712, 0.873, 5.202], [9.254, 1.24, 13.734], [7.295, 1.63, 10.042], [3.71, 3.09, 21.92], [6.508, 8.349, 18.607], [2.668, 6.577, 18.185], [8.91, 8.336, 23.874], [1.446, 8.495, 18.389], [10.207, 3.085, 23.502], [2.296, 8.338, 22.401], [4.959, 3.086, 23.504], [6.43, 10.086, 22.112], [3.966, 9.881, 15.786], [8.544, 8.065, 15.914], [8.959, 6.585, 21.916], [9.224, 9.89, 19.802], [8.91, 1.338, 23.874], [10.207, 6.585, 23.502], [10.208, 10.085, 23.503], [7.544, 1.336, 22.398], [1.04, 3.56, 15.159], [5.0, 4.65, 16.699], [4.065, 3.166, 19.844], [4.476, 1.307, 16.365], [8.959, 10.084, 21.917], [3.661, 8.339, 23.877], [6.591, 5.097, 18.236], [0.335, 10.348, 18.662], [3.66, 4.842, 23.878], [2.294, 4.839, 22.402], [3.901, 6.59, 19.794], [4.373, 3.202, 14.608], [0.851, 4.836, 23.924], [3.66, 1.339, 23.877], [8.91, 4.837, 23.875], [1.182, 6.588, 22.113], [6.079, 9.228, 16.149], [8.96, 3.086, 21.916], [6.104, 8.335, 23.922], [2.579, 1.228, 20.201], [6.432, 3.085, 22.113], [7.067, 1.349, 16.59], [4.958, 10.085, 23.503], [1.565, 1.512, 18.295], [10.354, 8.086, 19.633], [6.103, 1.335, 23.925], [7.806, 4.918, 16.453], [1.181, 3.086, 22.115], [1.182, 10.088, 22.114], [7.545, 4.836, 22.399], [8.007, 1.052, 20.109], [2.294, 1.337, 22.402], [9.204, 6.342, 19.864], [8.009, 6.819, 18.126], [7.544, 8.336, 22.399], [3.959, 10.142, 19.824], [2.579, 4.835, 20.295], [1.04, 2.229, 16.499], [3.71, 10.087, 21.918], [4.958, 6.585, 23.502], [6.43, 6.585, 22.112], [3.71, 6.589, 21.918], [7.634, 5.055, 20.02], [3.374, 8.01, 16.196], [0.852, 8.336, 23.926], [8.451, 5.365, 13.378], [5.13, 1.427, 19.99], [6.704, 1.189, 18.624], [5.059, 4.918, 19.727], [10.258, 5.528, 18.196], [0.852, 1.335, 23.926], [6.068, 3.066, 18.159], [6.103, 4.835, 23.924], [5.078, 8.272, 20.064], [2.551, 8.413, 20.166], [0.446, 7.691, 16.851], [0.936, 4.405, 19.238], [2.822, 10.082, 17.968], [2.815, 3.151, 18.344], [5.484, 10.085, 18.441], [7.812, 8.345, 20.233], [6.797, 3.306, 14.541], [5.563, 2.775, 16.051], [2.353, 5.087, 15.743], [2.497, 0.059, 14.634], [8.037, 9.843, 18.064], [8.54, 0.177, 14.707], [5.113, 3.71, 13.008], [4.702, 6.362, 14.591], [5.738, 2.285, 12.098], [7.729, 9.875, 16.112], [9.463, 6.596, 16.609], [7.36, 7.712, 13.443], [5.342, 6.774, 18.005], [9.893, 7.499, 12.589], [5.48, 7.599, 13.418], [8.368, 4.256, 14.794], [5.958, 5.228, 12.209], [3.698, 6.13, 16.378], [0.002, 4.986, 20.587], [0.289, 2.739, 19.159]]}, "structure_after_r2SCAN": {"cell_angstrom": [10.5, 10.5, 29.0], "elements": "O Si O Si O O O O O O Si O Si O O O O Si O Si O O O Si O O Si O O O O Si Si Si O O Si O Si O O O O O O O Si Si Si O Si O Si Si O Si O O O O Si O Si Si O O O O O O Si O O Hf O O Hf Hf Hf Hf O Hf O O Hf O Hf Hf Hf Hf O Hf O O O Hf O O Hf Hf O O O O O O O O O O O Hf Hf O O O O O Hf O Hf Hf O Hf Hf O O O Hf O O O O O O O Hf O O O O O O O O Ti O O O O O Nb O O O O Ti O O Ti Nb O O O Nb Ti O Nb O O", "tags": "01110011101001001010010001100110000011100011000111010000011110111111101121121222211212222111122112211222212212121121222121121112222112111112121111111111111111111111111111", "positions_angstrom": [[3.092, 1.121, 7.44], [0.818, 7.256, 11.676], [5.449, 5.828, 9.534], [5.64, 9.136, 10.609], [2.183, 6.984, 5.648], [3.866, 6.94, 7.689], [6.336, 10.225, 11.587], [0.192, 6.566, 10.366], [4.838, 8.962, 13.877], [9.058, 6.115, 8.358], [2.597, 9.78, 10.743], [5.565, 9.463, 7.281], [1.804, 0.98, 8.405], [0.519, 4.472, 8.737], [3.583, 2.873, 5.626], [0.832, 9.074, 6.287], [1.69, 2.256, 9.362], [8.568, 6.41, 6.847], [1.84, 10.201, 9.38], [7.041, 9.083, 7.843], [3.903, 4.361, 7.923], [10.276, 5.048, 15.161], [1.005, 6.893, 7.96], [4.42, 4.039, 6.408], [9.868, 6.897, 5.958], [5.368, 7.749, 11.43], [8.148, 2.886, 9.515], [9.535, 0.22, 5.279], [8.294, 2.97, 7.908], [2.0, 2.37, 13.592], [4.124, 9.538, 10.221], [8.001, 0.454, 5.812], [0.483, 0.132, 6.014], [3.167, 1.306, 5.835], [6.786, 10.088, 5.074], [8.024, 4.979, 6.225], [2.448, 4.982, 11.428], [9.706, 2.615, 14.266], [8.501, 6.729, 12.468], [7.524, 7.674, 7.089], [7.779, 2.079, 5.633], [0.487, 0.898, 7.46], [6.738, 8.91, 9.421], [0.326, 0.497, 13.106], [7.997, 10.326, 7.341], [5.934, 3.531, 6.615], [3.774, 6.914, 6.045], [0.618, 3.326, 9.866], [6.964, 1.214, 11.52], [1.733, 8.538, 11.348], [7.532, 3.424, 6.557], [1.202, 3.97, 11.218], [3.947, 5.738, 8.796], [5.308, 9.598, 5.684], [4.627, 8.132, 5.333], [0.841, 7.464, 6.436], [4.285, 0.281, 5.267], [9.64, 2.756, 10.137], [8.327, 1.339, 12.383], [1.842, 6.18, 12.364], [1.931, 0.776, 13.329], [4.343, 5.45, 5.581], [0.068, 6.004, 8.888], [6.608, 5.492, 10.648], [7.351, 4.156, 10.108], [2.645, 0.394, 11.91], [3.647, 4.197, 12.111], [2.875, 5.677, 9.997], [7.844, 6.548, 10.978], [1.712, 0.873, 5.202], [9.406, 1.114, 13.569], [7.337, 1.56, 9.976], [3.962, 2.939, 21.692], [6.712, 8.202, 18.385], [2.834, 6.375, 18.03], [9.162, 8.185, 23.647], [1.673, 8.347, 18.15], [10.459, 2.934, 23.275], [2.548, 8.187, 22.174], [5.211, 2.935, 23.276], [6.683, 9.935, 21.885], [4.106, 9.731, 15.672], [8.743, 7.91, 15.704], [9.212, 6.434, 21.689], [9.448, 9.733, 19.578], [9.162, 1.188, 23.647], [10.459, 6.434, 23.275], [10.46, 9.934, 23.276], [7.796, 1.185, 22.171], [1.19, 3.442, 14.985], [5.175, 4.5, 16.553], [4.289, 3.018, 19.624], [4.66, 1.169, 16.194], [9.211, 9.934, 21.69], [3.913, 8.188, 23.65], [6.806, 4.955, 18.048], [0.563, 10.202, 18.456], [3.913, 4.691, 23.651], [2.547, 4.688, 22.175], [4.131, 6.442, 19.594], [4.493, 3.087, 14.492], [1.104, 4.685, 23.697], [3.913, 1.188, 23.649], [9.163, 4.686, 23.648], [1.434, 6.437, 21.886], [6.268, 9.029, 16.005], [9.213, 2.935, 21.688], [6.356, 8.184, 23.695], [2.806, 1.089, 19.976], [6.684, 2.934, 21.886], [7.231, 1.199, 16.37], [5.21, 9.934, 23.276], [1.762, 1.384, 18.079], [10.581, 7.929, 19.376], [6.355, 1.184, 23.698], [8.01, 4.767, 16.259], [1.434, 2.935, 21.888], [1.434, 9.937, 21.887], [7.797, 4.685, 22.171], [8.232, 0.889, 19.882], [2.546, 1.186, 22.175], [9.436, 6.201, 19.641], [8.218, 6.679, 17.907], [7.796, 8.185, 22.172], [4.177, 10.005, 19.608], [2.823, 4.672, 20.079], [1.177, 2.103, 16.308], [3.962, 9.936, 21.691], [5.21, 6.434, 23.275], [6.683, 6.434, 21.884], [3.963, 6.438, 21.691], [7.872, 4.91, 19.795], [3.497, 7.864, 16.092], [1.105, 8.185, 23.699], [8.574, 5.269, 13.181], [5.358, 1.284, 19.775], [6.918, 1.037, 18.413], [5.29, 4.772, 19.526], [10.463, 5.365, 17.955], [1.105, 1.184, 23.699], [6.292, 2.925, 17.959], [6.355, 4.684, 23.697], [5.313, 8.126, 19.85], [2.784, 8.274, 19.928], [0.65, 7.538, 16.625], [1.177, 4.28, 19.005], [3.04, 9.956, 17.74], [3.042, 2.993, 18.121], [5.692, 9.944, 18.232], [8.047, 8.197, 20.004], [6.921, 3.23, 14.37], [5.745, 2.631, 15.892], [2.503, 4.92, 15.63], [2.62, -0.068, 14.542], [8.251, 9.697, 17.838], [8.759, 0.026, 14.553], [5.196, 3.674, 12.933], [4.783, 6.185, 14.468], [5.831, 2.262, 12.017], [7.92, 9.682, 15.909], [9.669, 6.446, 16.399], [7.433, 7.608, 13.359], [5.531, 6.626, 17.796], [9.949, 7.488, 12.536], [5.563, 7.426, 13.292], [8.524, 4.135, 14.588], [6.005, 5.275, 12.173], [3.854, 5.968, 16.243], [0.256, 4.862, 20.362], [0.515, 2.618, 18.952]]}, "run_times": ["melt and quench of 2 cells with the learned potential PET-MAD, 64 runs (170 atoms): 3,146 to 6,176 s each on 4 vCPUs (AMD EPYC, Intel Xeon).", "r²SCAN relaxation, 128 runs (170 atoms): 121 to 944 s each on 16 vCPUs (AMD EPYC, Intel Xeon).", "HSE06 single point, 4 runs (170 atoms): 525 to 1,645 s each on 16 vCPUs (AMD EPYC, Intel Xeon)."]}